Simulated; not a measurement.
{"material": "GaAs₀.₅P₀.₀₆₂₅Sb₀.₄₃₇₅/Hg₀.₄₃₇₅Cd₀.₃₁₂₅Mg₀.₂₅S on GaP₀.₄₃₇₅Sb₀.₅₆₂₅(110)", "family": "junctions between semiconductors of different families", "design": {"substrate": "GaP0.4375Sb0.5625", "face": "110", "first": "GaAs0.5P0.0625Sb0.4375", "second": "Hg0.4375Cd0.3125Mg0.25S"}, "junction": "GaAs₀.₅P₀.₀₆₂₅Sb₀.₄₃₇₅/Hg₀.₄₃₇₅Cd₀.₃₁₂₅Mg₀.₂₅S on GaP₀.₄₃₇₅Sb₀.₅₆₂₅(110)", "substrate": "GaP0.4375Sb0.5625", "face": "110", "method": "VASP. Each layer is strained to the substrate's lattice and relaxed in r²SCAN+rVV10. Its band edges are HSE06's, plus the shift that spin–orbit coupling gives the valence edge in r²SCAN. A superlattice of the two, relaxed in r²SCAN, lines them up. An alloy's conduction edge is the centre of its lowest unfolded valley. Its valence edge comes from the centre of its cell's three top levels, split again by the standard three-band formula, with its parents' calculated splitting under this strain and the cell's own strength of spin–orbit coupling.", "check_against_measurements": {"summary": "Against 14 measured junctions between families, the barrier for holes missed by 0.38 eV on average and by up to 0.75. Ten have germanium or its tin alloy as one side, six of them from one laboratory, and all ten steps came out too large in size. Only two join a III–V to a II–VI, and both came out about 0.2 eV too small. The other two, with silicon and copper chloride, came out 0.6 eV too small, and silicon-rich layers were left out of these rules after that was seen. Ten were measured on (001), where the offset depends on the interface's make-up, and all were calculated on (110). Barriers for electrons missed by 0.34 on average, their changes were no better than predicting none, and the gaps weren't scored.", "properties": {"barrier for holes": {"bar": "missed, with values 0.38 eV off on average against a bar of 0.34, though its error in a change is 0.17 where predicting no change has 0.49", "least_change_taken_as_resolved": "0.65 eV"}}, "failed": {"barrier for electrons": "an error in a change of 0.34 eV, against a bar of 0.17 and 0.33 for predicting no change"}}, "limits": "The atoms are at rest and the interfaces abrupt. Each layer is taken as coherent and uniform, whether or not it could be grown so. This method's gaps are mostly too small, by up to about 0.3 eV in cubic III–V compounds, 0.5 in cubic II–VI ones and 0.9 in ZnO, so it can close a narrow gap that is really open. Real interfaces between families mix and dope each other, which is left out. Against the centre of the top levels in cells of 256 atoms, in r²SCAN without spin–orbit coupling, an alloy's valence edge was mostly within 0.04 eV, but up to 0.12 too low in alloys of very unlike anions, whose highest, partly localised level lay up to 0.18 above it. The small cell also mixes the valleys, so the conduction edge can lie 0.3 eV above the cell's lowest level, and is then uncertain by about 0.1.", "definition": "A barrier is the step in energy that a carrier meets in passing from the first layer into the second, as the mean of the superlattice's two interfaces. For electrons it is the second layer's conduction edge less the first's, and for holes the first layer's valence edge less the second's.", "barriers_eV": {"HSE06": {"electrons": -0.597, "holes": 1.362}, "HSE06 with spin–orbit coupling": {"electrons": -0.597, "holes": 1.498}}, "alignment_as_calculated": "of type II, with electrons in the second layer and holes in the first, whose edges lie 0.22 eV apart (within the method's error of touching), though its smaller barrier is near enough to zero for the method's error to change the type", "first_layer": {"material": "GaAs0.5P0.0625Sb0.4375", "cell": "one special quasirandom structure of 32 atoms", "unstrained_a_by_Vegards_law_A": 5.838, "mean_strain_in_plane_percent": -0.41, "strain_along_growth_axis_percent": 0.31, "mean_tensile_stress_in_plane_GPa": -0.5, "mean_bond_lengths_A": {"Ga–As": 2.467, "Ga–P": 2.415, "Ga–Sb": 2.61}, "band_gap_eV": {"HSE06": 0.979, "HSE06 with spin–orbit coupling": 0.821}, "HSE06_valleys_above_conduction_edge_eV": {"Γ": [0.0], "L": [0.34, 0.34, 0.28, 0.28], "Δ": [0.65, 0.65, 0.56], "X": [0.75, 0.75, 0.65]}, "splitting_of_top_two_valence_bands_from_its_parents_under_this_strain_eV": 0.033, "small_cells_own_highest_level_above_the_valence_edge_eV": 0.055, "structure_before_relaxing": {"cell_A": [[8.222, 0.0, 0.0], [0.0, 11.628, 0.0], [0.0, 0.0, 8.277]], "symbols": ["Ga", "As", "Ga", "As", "Ga", "As", "Ga", "As", "Ga", "Sb", "Ga", "As", "Ga", "As", "Ga", "Sb", "Ga", "Sb", "Ga", "As", "Ga", "As", "Ga", "Sb", "Ga", "Sb", "Ga", "P", "Ga", "Sb", "Ga", "Sb"], "positions_A": [[0.0, 0.0, 1.035], [0.0, 1.454, 3.104], [2.056, 2.907, 3.104], [2.056, 4.36, 1.035], [0.0, 0.0, 5.173], [0.0, 1.454, 7.242], [2.056, 2.907, 7.242], [2.056, 4.36, 5.173], [0.0, 5.814, 1.035], [0.0, 7.268, 3.104], [2.056, 8.721, 3.104], [2.056, 10.174, 1.035], [0.0, 5.814, 5.173], [0.0, 7.268, 7.242], [2.056, 8.721, 7.242], [2.056, 10.174, 5.173], [4.111, 0.0, 1.035], [4.111, 1.454, 3.104], [6.167, 2.907, 3.104], [6.167, 4.36, 1.035], [4.111, 0.0, 5.173], [4.111, 1.454, 7.242], [6.167, 2.907, 7.242], [6.167, 4.36, 5.173], [4.111, 5.814, 1.035], [4.111, 7.268, 3.104], [6.167, 8.721, 3.104], [6.167, 10.174, 1.035], [4.111, 5.814, 5.173], [4.111, 7.268, 7.242], [6.167, 8.721, 7.242], [6.167, 10.174, 5.173]]}, "structure_after_relaxing": {"cell_A": [[8.222, 0.0, 0.0], [0.0, 11.628, 0.0], [0.0, 0.0, 8.281]], "symbols": ["Ga", "As", "Ga", "As", "Ga", "As", "Ga", "As", "Ga", "Sb", "Ga", "As", "Ga", "As", "Ga", "Sb", "Ga", "Sb", "Ga", "As", "Ga", "As", "Ga", "Sb", "Ga", "Sb", "Ga", "P", "Ga", "Sb", "Ga", "Sb"], "positions_A": [[-0.027, -0.009, 1.02], [0.011, 1.462, 3.046], [1.954, 2.963, 3.086], [2.023, 4.303, 1.012], [-0.001, 0.202, 5.172], [0.005, 1.461, 7.293], [2.045, 2.875, 7.284], [2.007, 4.309, 5.212], [0.005, 5.721, 0.944], [0.008, 7.257, 3.063], [2.056, 8.833, 2.983], [2.032, 10.231, 0.992], [0.071, 5.852, 5.292], [0.006, 7.25, 7.316], [1.951, 8.719, 7.36], [2.026, 10.217, 5.206], [4.153, -0.1, 0.941], [4.109, 1.459, 3.067], [6.277, 2.907, 2.995], [6.203, 4.303, 0.998], [4.116, 0.109, 5.302], [4.104, 1.467, 7.319], [6.171, 2.811, 7.346], [6.187, 4.309, 5.201], [4.11, 5.612, 1.029], [4.106, 7.252, 3.045], [6.171, 8.848, 2.945], [6.202, 10.22, 0.988], [4.009, 5.745, 5.174], [4.105, 7.248, 7.298], [6.272, 8.741, 7.378], [6.2, 10.214, 5.195]]}}, "second_layer": {"material": "Hg0.4375Cd0.3125Mg0.25S", "cell": "one special quasirandom structure of 32 atoms", "unstrained_a_by_Vegards_law_A": 5.829, "mean_strain_in_plane_percent": -0.26, "strain_along_growth_axis_percent": 0.2, "mean_tensile_stress_in_plane_GPa": -0.1, "mean_bond_lengths_A": {"Cd–S": 2.533, "Hg–S": 2.558, "Mg–S": 2.448}, "band_gap_eV": {"HSE06": 1.745, "HSE06 with spin–orbit coupling": 1.722}, "HSE06_valleys_above_conduction_edge_eV": {"Γ": [0.0], "L": [1.78, 1.77, 1.67, 1.67], "X": [2.57, 2.54, 2.55], "Δ": [2.64, 2.63, 2.6]}, "splitting_of_top_two_valence_bands_from_its_parents_under_this_strain_eV": 0.012, "small_cells_own_highest_level_above_the_valence_edge_eV": 0.035, "structure_before_relaxing": {"cell_A": [[8.222, 0.0, 0.0], [0.0, 11.628, 0.0], [0.0, 0.0, 8.256]], "symbols": ["Hg", "S", "Hg", "S", "Cd", "S", "Hg", "S", "Hg", "S", "Cd", "S", "Hg", "S", "Hg", "S", "Cd", "S", "Cd", "S", "Cd", "S", "Mg", "S", "Hg", "S", "Mg", "S", "Mg", "S", "Mg", "S"], "positions_A": [[0.0, 0.0, 1.032], [0.0, 1.454, 3.096], [2.056, 2.907, 3.096], [2.056, 4.36, 1.032], [0.0, 0.0, 5.16], [0.0, 1.454, 7.224], [2.056, 2.907, 7.224], [2.056, 4.36, 5.16], [0.0, 5.814, 1.032], [0.0, 7.268, 3.096], [2.056, 8.721, 3.096], [2.056, 10.174, 1.032], [0.0, 5.814, 5.16], [0.0, 7.268, 7.224], [2.056, 8.721, 7.224], [2.056, 10.174, 5.16], [4.111, 0.0, 1.032], [4.111, 1.454, 3.096], [6.167, 2.907, 3.096], [6.167, 4.36, 1.032], [4.111, 0.0, 5.16], [4.111, 1.454, 7.224], [6.167, 2.907, 7.224], [6.167, 4.36, 5.16], [4.111, 5.814, 1.032], [4.111, 7.268, 3.096], [6.167, 8.721, 3.096], [6.167, 10.174, 1.032], [4.111, 5.814, 5.16], [4.111, 7.268, 7.224], [6.167, 8.721, 7.224], [6.167, 10.174, 5.16]]}, "structure_after_relaxing": {"cell_A": [[8.222, 0.0, 0.0], [0.0, 11.628, 0.0], [0.0, 0.0, 8.26]], "symbols": ["Hg", "S", "Hg", "S", "Cd", "S", "Hg", "S", "Hg", "S", "Cd", "S", "Hg", "S", "Hg", "S", "Cd", "S", "Cd", "S", "Cd", "S", "Mg", "S", "Hg", "S", "Mg", "S", "Mg", "S", "Mg", "S"], "positions_A": [[-0.056, -0.018, 1.021], [-0.024, 1.45, 3.118], [2.065, 2.915, 3.118], [2.067, 4.388, 1.031], [-0.034, -0.028, 5.176], [-0.067, 1.493, 7.208], [2.073, 2.902, 7.206], [2.093, 4.455, 5.163], [-0.028, 5.838, 1.027], [-0.056, 7.328, 3.099], [2.082, 8.689, 3.098], [2.062, 10.17, 1.039], [-0.077, 5.817, 5.166], [-0.058, 7.336, 7.226], [2.096, 8.704, 7.209], [2.064, 10.198, 5.137], [4.133, -0.007, 1.018], [4.137, 1.424, 3.1], [6.158, 2.95, 3.124], [6.168, 4.286, 0.982], [4.16, -0.022, 5.174], [4.198, 1.469, 7.223], [6.166, 2.915, 7.226], [6.057, 4.344, 5.236], [4.149, 5.872, 1.032], [4.188, 7.271, 3.176], [6.165, 8.723, 3.099], [6.129, 10.041, 1.032], [4.113, 5.837, 5.163], [4.204, 7.267, 7.148], [6.166, 8.728, 7.226], [6.173, 10.055, 5.163]]}}, "superlattice_before_relaxing": {"cell_A": [[8.222, 0.0, 0.0], [0.0, 11.628, 0.0], [0.0, 0.0, 33.083]], "symbols": ["Ga", "As", "Ga", "As", "Ga", "As", "Ga", "As", "Ga", "Sb", "Ga", "As", "Ga", "As", "Ga", "Sb", "Ga", "Sb", "Ga", "As", "Ga", "As", "Ga", "Sb", "Ga", "Sb", "Ga", "P", "Ga", "Sb", "Ga", "Sb", "Ga", "As", "Ga", "As", "Ga", "As", "Ga", "As", "Ga", "Sb", "Ga", "As", "Ga", "As", "Ga", "Sb", "Ga", "Sb", "Ga", "As", "Ga", "As", "Ga", "Sb", "Ga", "Sb", "Ga", "P", "Ga", "Sb", "Ga", "Sb", "Hg", "S", "Hg", "S", "Cd", "S", "Hg", "S", "Hg", "S", "Cd", "S", "Hg", "S", "Hg", "S", "Cd", "S", "Cd", "S", "Cd", "S", "Mg", "S", "Hg", "S", "Mg", "S", "Mg", "S", "Mg", "S", "Hg", "S", "Hg", "S", "Cd", "S", "Hg", "S", "Hg", "S", "Cd", "S", "Hg", "S", "Hg", "S", "Cd", "S", "Cd", "S", "Cd", "S", "Mg", "S", "Hg", "S", "Mg", "S", "Mg", "S", "Mg", "S"], "positions_A": [[8.195, 11.619, 1.02], [0.011, 1.462, 3.046], [1.954, 2.963, 3.086], [2.023, 4.303, 1.012], [8.221, 0.202, 5.172], [0.005, 1.461, 7.293], [2.045, 2.875, 7.284], [2.007, 4.309, 5.212], [0.005, 5.721, 0.944], [0.008, 7.257, 3.063], [2.056, 8.833, 2.983], [2.032, 10.231, 0.992], [0.071, 5.852, 5.292], [0.006, 7.25, 7.316], [1.951, 8.719, 7.36], [2.026, 10.217, 5.206], [4.153, 11.528, 0.941], [4.109, 1.459, 3.067], [6.277, 2.907, 2.995], [6.203, 4.303, 0.998], [4.116, 0.109, 5.302], [4.104, 1.467, 7.319], [6.171, 2.811, 7.346], [6.187, 4.309, 5.201], [4.11, 5.612, 1.029], [4.106, 7.252, 3.045], [6.171, 8.848, 2.945], [6.202, 10.22, 0.988], [4.009, 5.745, 5.174], [4.105, 7.248, 7.298], [6.272, 8.741, 7.378], [6.2, 10.214, 5.195], [8.195, 11.619, 9.301], [0.011, 1.462, 11.328], [1.954, 2.963, 11.367], [2.023, 4.303, 9.294], [8.221, 0.202, 13.453], [0.005, 1.461, 15.574], [2.045, 2.875, 15.566], [2.007, 4.309, 13.493], [0.005, 5.721, 9.226], [0.008, 7.257, 11.345], [2.056, 8.833, 11.265], [2.032, 10.231, 9.274], [0.071, 5.852, 13.573], [0.006, 7.25, 15.597], [1.951, 8.719, 15.641], [2.026, 10.217, 13.487], [4.153, 11.528, 9.222], [4.109, 1.459, 11.349], [6.277, 2.907, 11.276], [6.203, 4.303, 9.279], [4.116, 0.109, 13.584], [4.104, 1.467, 15.601], [6.171, 2.811, 15.627], [6.187, 4.309, 13.482], [4.11, 5.612, 9.31], [4.106, 7.252, 11.326], [6.171, 8.848, 11.226], [6.202, 10.22, 9.27], [4.009, 5.745, 13.456], [4.105, 7.248, 15.58], [6.272, 8.741, 15.66], [6.2, 10.214, 13.477], [8.166, 11.61, 17.583], [8.198, 1.45, 19.68], [2.065, 2.915, 19.681], [2.067, 4.388, 17.593], [8.188, 11.6, 21.739], [8.155, 1.493, 23.77], [2.073, 2.902, 23.768], [2.093, 4.455, 21.726], [8.194, 5.838, 17.59], [8.167, 7.328, 19.662], [2.082, 8.689, 19.661], [2.062, 10.17, 17.602], [8.146, 5.817, 21.729], [8.164, 7.336, 23.789], [2.096, 8.704, 23.771], [2.064, 10.198, 21.7], [4.133, 11.621, 17.581], [4.137, 1.424, 19.663], [6.158, 2.95, 19.686], [6.168, 4.286, 17.545], [4.16, 11.606, 21.737], [4.198, 1.469, 23.786], [6.166, 2.915, 23.789], [6.057, 4.344, 21.799], [4.149, 5.872, 17.595], [4.188, 7.271, 19.739], [6.165, 8.723, 19.662], [6.129, 10.041, 17.595], [4.113, 5.837, 21.726], [4.204, 7.267, 23.711], [6.166, 8.728, 23.789], [6.173, 10.055, 21.726], [8.166, 11.61, 25.844], [8.198, 1.45, 27.941], [2.065, 2.915, 27.941], [2.067, 4.388, 25.854], [8.188, 11.6, 30.0], [8.155, 1.493, 32.031], [2.073, 2.902, 32.029], [2.093, 4.455, 29.986], [8.194, 5.838, 25.851], [8.167, 7.328, 27.922], [2.082, 8.689, 27.921], [2.062, 10.17, 25.862], [8.146, 5.817, 29.989], [8.164, 7.336, 32.049], [2.096, 8.704, 32.032], [2.064, 10.198, 29.96], [4.133, 11.621, 25.841], [4.137, 1.424, 27.923], [6.158, 2.95, 27.947], [6.168, 4.286, 25.806], [4.16, 11.606, 29.997], [4.198, 1.469, 32.046], [6.166, 2.915, 32.049], [6.057, 4.344, 30.059], [4.149, 5.872, 25.855], [4.188, 7.271, 27.999], [6.165, 8.723, 27.922], [6.129, 10.041, 25.855], [4.113, 5.837, 29.986], [4.204, 7.267, 31.971], [6.166, 8.728, 32.049], [6.173, 10.055, 29.986]]}, "superlattice_after_relaxing": {"cell_A": [[8.222, 0.0, 0.0], [0.0, 11.628, 0.0], [0.0, 0.0, 33.083]], "symbols": ["Ga", "As", "Ga", "As", "Ga", "As", "Ga", "As", "Ga", "Sb", "Ga", "As", "Ga", "As", "Ga", "Sb", "Ga", "Sb", "Ga", "As", "Ga", "As", "Ga", "Sb", "Ga", "Sb", "Ga", "P", "Ga", "Sb", "Ga", "Sb", "Ga", "As", "Ga", "As", "Ga", "As", "Ga", "As", "Ga", "Sb", "Ga", "As", "Ga", "As", "Ga", "Sb", "Ga", "Sb", "Ga", "As", "Ga", "As", "Ga", "Sb", "Ga", "Sb", "Ga", "P", "Ga", "Sb", "Ga", "Sb", "Hg", "S", "Hg", "S", "Cd", "S", "Hg", "S", "Hg", "S", "Cd", "S", "Hg", "S", "Hg", "S", "Cd", "S", "Cd", "S", "Cd", "S", "Mg", "S", "Hg", "S", "Mg", "S", "Mg", "S", "Mg", "S", "Hg", "S", "Hg", "S", "Cd", "S", "Hg", "S", "Hg", "S", "Cd", "S", "Hg", "S", "Hg", "S", "Cd", "S", "Cd", "S", "Cd", "S", "Mg", "S", "Hg", "S", "Mg", "S", "Mg", "S", "Mg", "S"], "positions_A": [[8.138, 11.72, 1.05], [0.001, 1.68, 2.995], [1.958, 3.177, 3.106], [2.038, 4.585, 1.101], [8.22, 0.414, 5.12], [0.006, 1.664, 7.25], [2.047, 3.074, 7.281], [2.008, 4.507, 5.221], [-0.065, 5.855, 0.933], [-0.001, 7.453, 3.022], [2.059, 9.015, 3.003], [2.059, 10.452, 1.059], [0.074, 6.052, 5.254], [0.007, 7.453, 7.278], [1.951, 8.92, 7.358], [2.02, 10.418, 5.209], [4.221, 11.657, 0.982], [4.114, 1.679, 3.037], [6.268, 3.146, 2.948], [6.188, 4.412, 0.878], [4.112, 0.308, 5.268], [4.104, 1.666, 7.289], [6.171, 3.013, 7.328], [6.193, 4.508, 5.179], [4.178, 5.82, 0.916], [4.12, 7.452, 2.957], [6.173, 9.057, 2.962], [6.193, 10.317, 0.97], [4.012, 5.935, 5.097], [4.105, 7.448, 7.227], [6.271, 8.941, 7.366], [6.202, 10.424, 5.197], [8.188, 11.817, 9.247], [0.005, 1.667, 11.257], [1.954, 3.157, 11.335], [2.023, 4.514, 9.276], [8.216, 0.413, 13.366], [-0.004, 1.729, 15.423], [2.07, 3.061, 15.519], [2.007, 4.508, 13.457], [0.002, 5.926, 9.185], [0.005, 7.469, 11.296], [2.055, 9.042, 11.273], [2.03, 10.432, 9.272], [0.082, 6.049, 13.5], [0.031, 7.457, 15.49], [1.972, 8.898, 15.627], [2.031, 10.446, 13.499], [4.152, 11.727, 9.19], [4.111, 1.662, 11.309], [6.273, 3.116, 11.273], [6.2, 4.508, 9.266], [4.115, 0.348, 13.558], [4.082, 1.65, 15.593], [6.123, 2.989, 15.63], [6.188, 4.522, 13.494], [4.11, 5.823, 9.251], [4.104, 7.46, 11.277], [6.167, 9.059, 11.226], [6.197, 10.416, 9.258], [4.001, 5.929, 13.384], [4.087, 7.411, 15.507], [6.258, 8.839, 15.584], [6.189, 10.435, 13.481], [8.208, 11.71, 17.357], [8.198, 1.197, 19.713], [2.047, 2.659, 19.67], [2.031, 4.177, 17.557], [8.189, 11.375, 21.787], [8.156, 1.276, 23.815], [2.075, 2.695, 23.759], [2.101, 4.233, 21.707], [8.216, 5.815, 17.424], [8.155, 7.106, 19.68], [2.07, 8.454, 19.679], [2.02, 10.03, 17.631], [8.153, 5.609, 21.748], [8.159, 7.118, 23.818], [2.097, 8.481, 23.774], [2.068, 9.981, 21.712], [4.12, 11.514, 17.524], [4.139, 1.198, 19.704], [6.176, 2.697, 19.727], [6.202, 4.147, 17.631], [4.164, 11.388, 21.785], [4.204, 1.258, 23.827], [6.172, 2.703, 23.802], [6.067, 4.124, 21.821], [4.132, 5.764, 17.61], [4.193, 7.074, 19.849], [6.168, 8.514, 19.68], [6.197, 9.963, 17.626], [4.124, 5.607, 21.789], [4.206, 7.041, 23.765], [6.159, 8.511, 23.808], [6.174, 9.836, 21.749], [8.169, 11.395, 25.896], [8.201, 1.218, 28.012], [2.064, 2.7, 27.971], [2.063, 4.158, 25.874], [8.209, 11.354, 30.068], [8.17, 1.289, 32.118], [2.076, 2.877, 32.31], [2.111, 4.205, 30.036], [8.201, 5.627, 25.884], [8.15, 7.104, 27.967], [2.068, 8.461, 27.924], [2.063, 9.948, 25.874], [8.195, 5.588, 30.035], [8.168, 7.166, 32.108], [2.092, 8.711, 32.295], [2.055, 9.927, 29.984], [4.135, 11.399, 25.879], [4.136, 1.198, 27.969], [6.163, 2.716, 27.933], [6.173, 4.069, 25.814], [4.123, 11.356, 30.027], [4.177, 1.267, 32.083], [6.168, 2.715, 31.989], [6.064, 4.147, 30.029], [4.146, 5.643, 25.907], [4.182, 7.053, 28.044], [6.152, 8.5, 27.946], [6.132, 9.816, 25.881], [4.104, 5.617, 30.017], [4.171, 7.084, 32.028], [6.155, 8.603, 32.105], [6.165, 9.838, 30.002]]}, "run_times": ["r²SCAN+rVV10 relaxation of a strained layer in VASP, 2 runs (32 atoms): 2,401 to 3,380 s each on 16 vCPUs (AMD EPYC, Intel Xeon).", "r²SCAN and HSE06 levels of a strained layer in VASP, 2 runs (32 atoms): 1,914 to 3,030 s each on 16 vCPUs (AMD EPYC, Intel Xeon).", "r²SCAN levels of a strained layer, without and with spin–orbit coupling, in VASP, 2 runs (32 atoms): 592 to 909 s each on 16 vCPUs (AMD EPYC, Intel Xeon).", "r²SCAN relaxation of the superlattice in VASP (128 atoms): 4,480 s on 60 vCPUs (AMD EPYC)."]}